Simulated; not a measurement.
{"formula": "C5H5F3N2O3", "space_group": "P2_1/c", "property": "orbital make-up of the electronic states", "method": {"name": "r²SCAN+rVV10, with Löwdin's projections of the states", "program": "our DFT code", "known_error": "In our tests on 61 crystals, our DFT code and VASP agreed within 0.05 eV on a centre and 1 point on a share nine times in ten, but another choice of orbitals often changes a share by 10 to 60% of itself, and typically moves a centre by 0.1 eV, or by 0.3 for an early metal's d and 0.7 for a metal's p."}, "notes": ["Our DFT code projects the states on free atoms' orbitals, made orthogonal by Löwdin's method, and our own script averages over energy, so counts and shares are approximate.", "A shell's centre is the mean energy of the middle 80% of its filled states, over all its element's atoms, and its marks are the means around their 10% and 90% points. Its count includes its share of the bonds, so a formally empty shell has one too.", "Energies are from the valence-band top, and states are counted down to −12 eV. A shell may have gaps between its marks, so its centre is a mean and needn't be a level. Weight in a distant band can pull a mark far out, and the centre too.", "The shares of the highest filled and the lowest empty state are means over any states that are degenerate with them. Those within 0.3 eV can differ, since a flatter band nearby can outweigh that state.", "The rest of the states lies in shells that aren't named, such as most elements' outer s, or in no orbital, as between the atoms.", "The remaining notes are on the crystal's structure and ground state.", "In a crystal of molecules, the gap in r²SCAN+rVV10 was typically 35 to 45% narrower than by G₀W₀ in our tests."], "caution": "Some of these results are doubtful; see the notes after them.", "values": {"filled_shells": {"C 2p": {"electrons_per_atom": 2.0, "centre_eV": -6.06, "lower_mark_eV": -10.0, "upper_mark_eV": -1.6}, "H 1s": {"electrons_per_atom": 0.5, "centre_eV": -6.92, "lower_mark_eV": -9.6, "upper_mark_eV": -4.3}, "O 2p": {"electrons_per_atom": 4.8, "centre_eV": -3.08, "lower_mark_eV": -7.0, "upper_mark_eV": -0.6}, "N 2p": {"electrons_per_atom": 3.8, "centre_eV": -5.97, "lower_mark_eV": -10.9, "upper_mark_eV": -0.9}, "F 2p": {"electrons_per_atom": 5.2, "centre_eV": -5.84, "lower_mark_eV": -9.6, "upper_mark_eV": -3.9}}, "shares_within_0.3_eV_of_the_valence_band_top_percent": {"C 2p": 43, "O 2p": 31, "N 2p": 24, "F 2p": 1, "the rest": 1}, "shares_within_0.3_eV_of_the_conduction_band_bottom_percent": {"C 2p": 66, "N 2p": 15, "O 2p": 12, "F 2p": 4, "the rest": 5}, "shares_of_the_highest_filled_state_percent": {"C 2p": 40, "O 2p": 33, "N 2p": 24, "F 2p": 1, "the rest": 1}, "shares_of_the_lowest_empty_state_percent": {"C 2p": 66, "N 2p": 13, "O 2p": 12, "F 2p": 4, "the rest": 6}}, "structure": {"cell": {"a": 4.891, "b": 7.003, "c": 20.056, "beta": 93.71}, "sites": [["C", "4e", 0.0169, 0.2439, 0.0547], ["C", "4e", 0.0566, 0.1046, 0.3133], ["C", "4e", 0.1267, 0.5691, 0.8552], ["C", "4e", 0.3221, 0.6943, 0.84], ["C", "4e", 0.3592, 0.6348, 0.3794], ["H", "4e", 0.1837, -0.0061, 0.5813], ["H", "4e", 0.1877, 0.4936, 0.4585], ["H", "4e", 0.4208, 0.7087, 0.5884], ["H", "4e", 0.4481, 0.6711, 0.7986], ["H", "4e", 0.4437, 0.1736, 0.4658], ["O", "4e", 0.1693, 0.2171, 0.0088], ["O", "4e", 0.4125, 0.6676, 0.0654], ["O", "4e", 0.4665, 0.0122, 0.1294], ["N", "4e", 0.0362, 0.0953, 0.593], ["N", "4e", 0.1792, 0.6158, 0.4298], ["F", "4e", 0.0337, 0.2618, 0.3505], ["F", "4e", 0.1888, 0.5768, 0.2202], ["F", "4e", 0.2401, 0.1377, 0.2685]], "relaxed_in": "r²SCAN+rVV10", "starting_structure": "a measured one from the Crystallography Open Database"}, "ground_state": {"method": "r²SCAN+rVV10", "program": "our DFT code", "energy_above_hull_meV_per_atom": 155, "magnetic_order": "none"}, "notes_on_the_results": {"notes": ["What a shell has below the lowest energy that is counted, as in the 2s bands of N, O and F, is left out, so its count can be short. That limit may run through a band here, so the marks and centres of N 2p may depend on it.", "The remaining notes are on the crystal's structure and ground state.", "Its volume ends 7% smaller than in the measured structure from which it began. The calculation leaves out thermal and zero-point expansion."]}, "run_times": {"this_property": ["Our DFT code, r²SCAN+rVV10 single point with density of states (72 atoms, 60 k-points, 288-point k-mesh for the density of states): 3.1 min on 16 vCPUs (Intel Xeon)."]}}